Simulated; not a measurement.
{"formula": "Ba3O2S", "space_group": "P-3m1", "property": "infrared spectrum", "method": {"name": "r²SCAN, from the harmonic vibrations at Γ and the Born charges", "program": "dft", "known_error": "In our tests of r²SCAN on 200 measured infrared and Raman lines of 41 crystals, half of the frequencies were within 1.6% and nine in ten within 7%, soft ones worst, but no intensity was compared with a measurement."}, "notes": ["By symmetry, the optical modes are 2A1g + 2Eg, seen in Raman spectra alone; and 3A2u + 3Eu, seen in infrared spectra alone.", "Only a few kinds of bond are examined in naming a mode's motion, so it may also stretch others.", "The lines are at their harmonic, transverse frequencies. Stability away from Γ wasn't calculated. Intensities are areas, averaged over directions and for a mole of the formula as it's written. A relative one has the largest as 100, and is null where symmetry forbids the line. Brackets give the direction of the field that is absorbed. Only the main shares of the kinetic energy are given.", "The remaining notes are on the crystal's structure and ground state.", "The gap in r²SCAN is typically 20 to 30% too narrow, by our tests."], "values": {"infrared_active_lines": 6, "strongest_line_cm-1": 104, "its_intensity_km_per_mol": 2356, "total_intensity_km_per_mol": 3860, "highest_polar_longitudinal_frequency_cm-1": 363, "lines": [{"frequency_cm-1": 47, "symmetry": "Eu (⊥ c)", "relative_intensity": 6, "raman_active": false, "kinetic_energy": "Ba 95%"}, {"frequency_cm-1": 63, "symmetry": "Eg", "relative_intensity": null, "raman_active": true, "kinetic_energy": "Ba 100%"}, {"frequency_cm-1": 104, "symmetry": "Eu (⊥ c)", "relative_intensity": 100, "raman_active": false, "kinetic_energy": "O 81%", "motion": "stretches Ba–O"}, {"frequency_cm-1": 121, "symmetry": "A2u (∥ c)", "relative_intensity": 0, "raman_active": false, "kinetic_energy": "Ba 93%"}, {"frequency_cm-1": 130, "symmetry": "A1g", "relative_intensity": null, "raman_active": true, "kinetic_energy": "Ba 96%"}, {"frequency_cm-1": 139, "symmetry": "A2u (∥ c)", "relative_intensity": 54, "raman_active": false, "kinetic_energy": "O 59%, S 28%", "motion": "stretches Ba–O"}, {"frequency_cm-1": 173, "symmetry": "Eu (⊥ c)", "relative_intensity": 2, "raman_active": false, "kinetic_energy": "S 85%"}, {"frequency_cm-1": 177, "symmetry": "Eg", "relative_intensity": null, "raman_active": true, "kinetic_energy": "O 100%", "motion": "stretches Ba–O"}, {"frequency_cm-1": 307, "symmetry": "A2u (∥ c)", "relative_intensity": 2, "raman_active": false, "kinetic_energy": "S 60%, O 33%"}, {"frequency_cm-1": 355, "symmetry": "A1g", "relative_intensity": null, "raman_active": true, "kinetic_energy": "O 96%", "motion": "stretches Ba–O"}]}, "structure": {"cell": {"a": 4.107, "c": 10.147}, "sites": [["Ba", "1a", 0, 0, 0], ["Ba", "2d", "1/3", "2/3", 0.3024], ["O", "2d", "1/3", "2/3", 0.8487], ["S", "1b", 0, 0, 0.5]], "relaxed_in": "r²SCAN", "starting_structure": "a calculated one from the Open Quantum Materials Database"}, "ground_state": {"method": "r²SCAN", "program": "dft", "energy_above_hull_meV_per_atom": 76, "magnetic_order": "none"}, "notes_on_the_results": {"notes": ["The Born charges, as means over directions and each element's atoms, are 2.68 for Ba, −2.79 for O and −2.48 for S."]}, "run_times": {"this_property": ["r²SCAN DFPT Γ-point phonons, permittivity and Born charges with their ground state (6 atoms, 144 k-points, further k-points of its own for the field's response): 12 s on 16 vCPUs (Intel Xeon)."]}}